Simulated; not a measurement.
{"molecule": "ZrMeCl2", "what": "The cross section and rate for the ionisation of dichloro(methyl)zirconium by electrons, with its polarisability, in the gas", "formula": "CH3Cl2Zr", "ligands": {"Me": "methyl"}, "about": "Each species is calculated as one molecule in vacuum, in its lowest form found. Molecules are chosen to fill series, and some have never been made.", "series": ["The ions of MMeCl2, in the gas", "The ions of ZrCl2X, in the gas", "The ions of ZrMeX2, in the gas", "The ions of ZrMe₃₋ₙClₙ, in the gas", "The ions of ZrMeClₙ, in the gas"], "method": {"structure": "The lowest form found of the neutral, a doublet, from starts that the learned potential OrbMol-v2 proposed. It was relaxed in ωB97X-D3(BJ), in PySCF.", "cross_section": "The binary-encounter-Bethe (BEB) model of Kim and Rudd (Phys. Rev. A 50, 3954), a formula with no fitted constant, on the binding and kinetic energies of Hartree–Fock orbitals from PySCF 2.15.1. Those are in def2-TZVP. The level with the largest share (98%) of the orbital that ωB97X-D3(BJ)'s ion lacks is moved to ωB97M-V's vertical ionisation energy, as is any that lies above that, and the others keep Hartree–Fock's energies, which are often too deep. The rates depend strongly on those levels, so they're rougher than the peak. It's the total over all the ions that a collision gives, but leaves out excitation followed by autoionisation. Orbitals of like energies are listed together. Atoms beyond Ne have that basis uncontracted, and SBKJC core potentials, after Huo and Kim (Chem. Phys. Lett. 319, 576). Ionisation from those cores is left out.", "on_G₀W₀'s_levels": "The same sum, on ωB97X-D3(BJ)'s orbitals in that basis, with their binding energies from PySCF's G₀W₀ (density-fitted, by analytic continuation), and with no level moved. Each estimates a band of the photoelectron spectrum, without spin–orbit coupling, though beyond about 20 eV a real band often breaks up into satellites. Levels that DFT puts deeper than 40 eV only keep DFT's energies, and are marked so. A level's make-up is Löwdin's, in the free atoms' orbitals. Each spin has levels of its own, which only roughly stand for the ion's multiplets.", "dipole_and_polarisability": "ωB97M-V without its VV10 term, in PySCF, with all electrons in x2c-TZVPPall and diffuse functions. The polarisability is the electronic part alone, from the dipole in small static fields."}, "checks_against_measurements": ["On 1 measured peak cross section of a transition metal's compound, BEB on Hartree–Fock's levels is off by 0.30 Å² (2.0%), but that is too few to judge. BEB on G₀W₀'s levels is off by 9.7%.", "The rates, and the cross sections away from the peak, aren't checked.", "On 23 measured first photoelectron bands of transition metals' compounds (mostly closed shells), G₀W₀ is off by a mean of 0.25 eV (2.6%) and at most 0.7 eV, which passes the limit of 5% that was set beforehand. Their deeper levels aren't checked.", "On 16 measured polarisabilities (of hydrides, halides, three metallocenes and OsO4), ωB97M-V is off by a mean of 0.31 Å³ (3.6%), which passes the limit of 6% that was set beforehand, as do its trends. It had no case like this one, so this counts as unchecked."], "vertical_ionisation_energy_eV": {"ωB97M-V": 7.63, "PBE0-D3(BJ)": 7.61, "r²SCAN-D4": 7.57, "B2GP-PLYP-D3(BJ)": 7.62, "CCSD(T)": 7.67}, "Hartree–Fock_orbitals_[binding_eV,kinetic_eV,electrons]": [[8.9, 29.9, 1, "moved to the ionisation energy"], [11.2, 31.7, 2], [12.7, 22.6, 4], [13.0, 22.2, 4], [13.5, 26.1, 2], [14.2, 24.6, 2], [15.1, 24.8, 4], [25.1, 33.2, 2], [28.9, 16.0, 4], [41.1, 42.1, 1], [42.2, 40.2, 3], [43.0, 40.3, 2], [69.7, 27.7, 2], [304.8, 435.9, 2]], "BEB_cross_section_Å²": {"8 eV": 0.0474, "10 eV": 0.317, "12 eV": 0.64, "15 eV": 2.15, "20 eV": 5.61, "30 eV": 9.82, "50 eV": 13.0, "70 eV": 13.6, "100 eV": 13.0, "200 eV": 10.1, "500 eV": 5.85, "1000 eV": 3.52}, "its_peak": {"eV": 70, "Å²": 13.6}, "BEB_rate_coefficient_for_Maxwellian_electrons_m³_per_s": {"kT = 2 eV": {"value": 4.8e-16, "with_the_methods'_highest_and_lowest_ionisation_energies": [4.7e-16, 4.9e-16]}, "kT = 3 eV": {"value": 3.3e-15, "with_the_methods'_highest_and_lowest_ionisation_energies": [3.3e-15, 3.3e-15]}, "kT = 5 eV": {"value": 2e-14, "with_the_methods'_highest_and_lowest_ionisation_energies": [2e-14, 2e-14]}, "kT = 10 eV": {"value": 1e-13, "with_the_methods'_highest_and_lowest_ionisation_energies": [1e-13, 1e-13]}}, "on_G₀W₀'s_levels": {"G₀W₀_levels_[binding_eV,kinetic_eV,electrons,make-up]": [[7.7, 29.8, 1, "70% Zr 4d, 24% Zr 5s"], [10.3, 32.3, 2, "64% C 2p"], [12.0, 23.0, 4, "96% Cl 3p"], [12.2, 22.6, 4, "85% Cl 3p"], [12.6, 26.5, 2, "83% Cl 3p"], [13.3, 24.8, 2, "82% Cl 3p"], [14.3, 25.3, 4, "56% C 2p, 36% H 1s"], [22.0, 34.0, 2, "51% C 2s, 41% H 1s"], [24.4, 16.0, 4, "90% Cl 3s"], [37.6, 40.6, 4, "97% Zr 4p"], [38.1, 40.4, 2, "98% Zr 4p"], [61.6, 27.8, 2, "98% Zr 4s", "DFT's"], [279.0, 435.5, 2, "99% C 1s", "DFT's"]], "BEB_cross_section_Å²": {"8 eV": 0.0357, "10 eV": 0.299, "12 eV": 0.749, "15 eV": 2.95, "20 eV": 6.73, "30 eV": 11.4, "50 eV": 14.7, "70 eV": 15.2, "100 eV": 14.5, "200 eV": 11.2, "500 eV": 6.39, "1000 eV": 3.83}, "its_peak": {"eV": 68, "Å²": 15.2}, "BEB_rate_coefficient_for_Maxwellian_electrons_m³_per_s": {"kT = 2 eV": 5.7e-16, "kT = 3 eV": 4.1e-15, "kT = 5 eV": 2.4e-14, "kT = 10 eV": 1.2e-13}, "agreement": "Its first level, at 7.71 eV, is 1% above ωB97M-V's vertical ionisation energy. Its peak is 12% above that on Hartree–Fock's levels, and its rate at kT = 3 eV is 23% above theirs."}, "in_ωB97M-V": {"dipole_moment_D": 1.45, "mean_polarisability_Å³": 13.2}, "atoms_in_ωB97X-D3(BJ)_Å": "Zr 0.000 0.000 0.000; C 0.132 -0.129 -2.190; H -0.425 0.672 -2.689; H 1.167 -0.107 -2.549; H -0.308 -1.085 -2.509; Cl -1.967 0.957 0.849; Cl 1.944 -0.590 1.174", "run_times": ["ωB97X-D3(BJ) relaxations of a neutral species, with its vibrations, and its single points in four functionals and with spin–orbit coupling, and its ions at that structure, its Hartree–Fock orbitals and its dipole in small fields, in PySCF (7 atoms): 1,007 s on 4 vCPUs (AMD EPYC).", "ωB97X-D3(BJ) single points of a neutral and its cation, with the neutral's Hartree–Fock orbitals and G0W0 levels, in PySCF (7 atoms): 68 s on 4 vCPUs (Intel Xeon)."]}